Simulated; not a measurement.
{"formula": "Rb2CaSnO4", "space_group": "I-4", "property": "orbital make-up of the electronic states", "method": {"name": "r²SCAN, with Löwdin's projections of the states", "program": "our DFT code", "known_error": "In our tests on 61 crystals, our DFT code and VASP agreed within 0.05 eV on a centre and 1 point on a share nine times in ten, but another choice of orbitals often changes a share by 10 to 60% of itself, and typically moves a centre by 0.1 eV, or by 0.3 for an early metal's d and 0.7 for a metal's p."}, "notes": ["Our DFT code projects the states on free atoms' orbitals, made orthogonal by Löwdin's method, and our own script averages over energy, so counts and shares are approximate.", "A shell's centre is the mean energy of the middle 80% of its filled states, over all its element's atoms, and its marks are the means around their 10% and 90% points. Its count includes its share of the bonds, so a formally empty shell has one too.", "What a shell has below the lowest energy that is counted, as in the 2s bands of N, O and F, is left out, so its count can be short.", "Energies are from the valence-band top, and states are counted down to −12 eV, or −17 for Rb 4p and Sn 5s. A shell may have gaps between its marks, so its centre is a mean and needn't be a level. Weight in a distant band can pull a mark far out, and the centre too.", "The shares of the highest filled and the lowest empty state are means over any states that are degenerate with them. Those within 0.3 eV can differ, since a flatter band nearby can outweigh that state.", "The empty d shell of Ca is projected on for the shares, and not for the counts.", "The d shell of Ca is wide enough to take in part of the neighbours' states, so its weight in the filled states can be too high.", "These states are calculated without spin–orbit coupling, which would split Rb 4p and Sn 5p.", "The remaining notes are on the crystal's structure and ground state.", "The gap in r²SCAN is typically 20 to 30% too narrow, by our tests."], "caution": "Some of these results are doubtful; see the notes after them.", "structure": {"cell": {"a": 6.218, "c": 8.441}, "sites": [["Rb", "2a", 0, 0, 0], ["Rb", "2c", 0, 0.5, 0.25], ["Ca", "2b", 0, 0, 0.5], ["Sn", "2d", 0, 0.5, 0.75], ["O", "8g", 0.1472, 0.2751, 0.6277]], "relaxed_in": "r²SCAN", "starting_structure": "a calculated one from the Alexandria database"}, "values": {"filled_shells": {"Rb 4p": {"electrons_per_atom": 6.0, "centre_eV": -9.27, "lower_mark_eV": -9.6, "upper_mark_eV": -8.9}, "Sn 5s": {"electrons_per_atom": 0.9, "centre_eV": -7.18, "lower_mark_eV": -16.7, "upper_mark_eV": -4.6}, "Sn 5p": {"electrons_per_atom": 1.0, "centre_eV": -2.05, "lower_mark_eV": -2.4, "upper_mark_eV": -1.8}, "O 2p": {"electrons_per_atom": 5.2, "centre_eV": -0.82, "lower_mark_eV": -2.7, "upper_mark_eV": -0.1}}, "shares_within_0.3_eV_of_the_valence_band_top_percent": {"O 2p": 95, "Ca 3d": 2, "the rest": 4}, "shares_within_0.3_eV_of_the_conduction_band_bottom_percent": {"O 2p": 13, "Sn 5s": 8, "the rest": 78}, "shares_of_the_highest_filled_state_percent": {"O 2p": 96, "the rest": 3}, "shares_of_the_lowest_empty_state_percent": {"O 2p": 11, "Sn 5s": 7, "the rest": 82}}, "ground_state": {"method": "r²SCAN", "program": "our DFT code", "energy_above_hull_meV_per_atom": 66, "magnetic_order": "none"}, "notes_on_the_results": {"notes": ["The highest energy at which Rb 4p holds most of the states is −8.87 eV, and the next band begins 3.95 eV above that.", "The rest of the states lies in shells that aren't named, such as most elements' outer s, or in no orbital, as between the atoms. At the conduction-band bottom it is so large that the named shells are a poor description. Most metals' empty p shells aren't projected on, so their neighbours' counts and shares take in part of that weight."]}, "run_times": {"this_property": ["Our DFT code, r²SCAN single point with density of states, 2 runs (8 atoms, 6×6×6 k-mesh, 13×13×13 k-mesh for the density of states): 38 to 47 s each on 16 vCPUs (Intel Xeon).", "Of these, the runs added for the analysis of the shells (methods run: r²SCAN) used 10 vCPU-minutes.", "Of these, the runs added for the analysis of the band edges (methods run: r²SCAN) used 13 vCPU-minutes.", "A calculation may also rest on runs that weren't added for it."]}}